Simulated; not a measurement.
{"formula": "ScPtSi3", "space_group": "P2/m", "property": "orbital make-up of the electronic states", "method": {"name": "r²SCAN, with Löwdin's projections of the states", "program": "our DFT code", "known_error": "In our tests on 61 crystals, our DFT code and VASP agreed within 0.05 eV on a centre and 1 point on a share nine times in ten, but another choice of orbitals often changes a share by 10 to 60% of itself, and typically moves a centre by 0.1 eV, or by 0.3 for an early metal's d and 0.7 for a metal's p."}, "notes": ["Our DFT code projects the states on free atoms' orbitals, made orthogonal by Löwdin's method, and our own script averages over energy, so counts and shares are approximate.", "A shell's centre is the mean energy of the middle 80% of its filled states, over all its element's atoms, and its marks are the means around their 10% and 90% points. Its count includes its share of the bonds, so a formally empty shell has one too.", "Energies are from the Fermi level, and states are counted down to −12 eV, or −17 for Sc 3d and Si 3p. A shell may have gaps between its marks, so its centre is a mean and needn't be a level. Weight in a distant band can pull a mark far out, and the centre too.", "Densities of states are of both spins, and are converged to about 5%, except beside narrow peaks and in dips. Those at the Fermi level are averaged over about 0.1 eV, so beside a steep edge they take in its tail.", "The rest of the states lies in shells that aren't named, such as most elements' outer s, or in no orbital, as between the atoms. Most metals' empty p shells aren't projected on, so their neighbours' counts and shares take in part of that weight.", "The d shell of Sc is wide enough to take in part of the neighbours' states, so its weight in the filled states and at the Fermi level can be too high.", "These states are calculated without spin–orbit coupling, which would split Pt 5d."], "structure": {"cell": {"a": 4.077, "b": 3.89, "c": 10.814, "beta": 100.69}, "sites": [["Sc", "2m", 0.1749, 0, 0.345], ["Pt", "2n", 0.3581, 0.5, 0.772], ["Si", "2m", 0.4633, 0, 0.1052], ["Si", "2n", 0.0682, 0.5, 0.1106], ["Si", "2n", 0.2772, 0.5, 0.5543]], "relaxed_in": "r²SCAN", "starting_structure": "a calculated one from the Alexandria database"}, "values": {"filled_shells": {"Sc 3d": {"electrons_per_atom": 1.9, "centre_eV": -2.23, "lower_mark_eV": -7.0, "upper_mark_eV": -0.4}, "Pt 5d": {"electrons_per_atom": 8.9, "centre_eV": -5.14, "lower_mark_eV": -7.2, "upper_mark_eV": -2.6}, "Si 3p": {"electrons_per_atom": 2.9, "centre_eV": -4.33, "lower_mark_eV": -8.9, "upper_mark_eV": -1.2}}, "states_at_the_fermi_level_per_eV_per_atom": 0.24, "mean_states_per_eV_per_atom_in_ranges_from_the_fermi_level": {"−1.5 to 0 eV": 0.38, "−0.3 to 0 eV": 0.21, "0 to 0.3 eV": 0.27, "0 to 1.5 eV": 0.3}, "shares_at_the_fermi_level_percent": {"Sc 3d": 45, "Si 3p": 33, "Pt 5d": 8, "the rest": 14}, "states_at_the_fermi_level_per_eV_per_atom_of_its_element": {"Sc 3d": 0.53, "Pt 5d": 0.1, "Si 3p": 0.13}}, "ground_state": {"method": "r²SCAN", "program": "our DFT code", "energy_above_hull_meV_per_atom": 67, "magnetic_order": "none"}, "notes_on_the_results": {"notes": ["Within 1.5 eV of the Fermi level the density of states, per eV and atom and averaged over about 0.1 eV, is highest (0.54) at the upper end of that range. Within 1.5 eV of the Fermi level it is lowest (0.20) at +0.50 eV."]}, "run_times": {"this_property": ["Our DFT code, r²SCAN single point with density of states (10 atoms, 324 k-points, 1,904-point k-mesh for the density of states): 14 s on 16 vCPUs (AMD EPYC)."]}}